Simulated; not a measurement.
{"film": "amorphous In–Ga oxide (In:Ga = 1:2)", "defect": "one added H", "method": "Plane-wave PAW DFT in VASP 6.6.1, with the potentials In_d, Ga_d_GW, Zn, O and H, at 450 eV, in a periodic amorphous cell of about 72 metal atoms, made self-consistent at the one k-point (¼, ¼, ¼). Each run begins with a rough one in PBEsol, which in a charged cell gives a BRMIX warning, as it starts from neutral atoms. Every run is a single point at a structure that r²SCAN relaxed in our DFT code, in a cell that a learned potential had quenched. A defect's structure is a minimum from a search about one site. It needn't be the lowest there, nor its charge the stable one. The cell has one defect for about 100 O, and a uniform background cancels any charge. Its O are matched to the perfect film's by the least movement, which also names any vacant site, and a distance from the defect is from the nearest of that site and its H. r²SCAN and LAK are meta-GGAs, and HSE06 is a screened hybrid. A shift is a core electron's binding energy, as XPS sees it, less its element's mean in the perfect cell. An initial-state shift has no hole, and is that of the depth of r²SCAN's 1s level, for the metals too. A shift with the hole comes from the cost in total energy of taking an electron from one atom's O 1s, In 3d, Ga 2p or Zn 2p shell and out of the cell, while the valence electrons relax, without spin, and the atoms and the other core electrons are held. That cost less the 1s level's depth is set against its mean over eight O, or two atoms of that metal, drawn at random from the perfect cell, and the difference is added to the initial-state shift. A defect's cell is aligned with the perfect one on the levels of the half of the atoms that lie furthest from the defect. The atoms described are any hydroxyl's O, the nearest metal to any H on metal and, where electrons are trapped, the nearby metal or pair of metals whose spheres gain most s electrons in r²SCAN. Beside an H, those must also match the metals that hold the electrons in our DFT code. If that leaves no O or no metal, the most changed one is added, which is that within 4 Å whose 1s level the defect moves most, up or down. In, Ga and Zn count as bonded to O within 2.65, 2.35 and 2.5 Å, and to H within 2.45, 2.2 and 2.25, and H to O within 1.3.", "film's_making": "The film is modelled by 8 cubic, periodic and stoichiometric cells of 180 atoms, with no surface and no hydrogen of their own. A learned potential cooled each from a melt, at 10 K/ps from 1,900 to 700 K, at no pressure. r²SCAN relaxed the cells to zero pressure, though a cube keeps a shear stress of about 1 GPa, and aged them: it put a vacancy (neutral, and +2) or a proton at each O, or a hydride beside each metal atom, relaxed, undid that and relaxed again, and kept any form that was over 0.04 eV lower with no O–O or metal–metal bond. A wider search can still find lower ones. A sputtered or ALD film isn't made so, and its structure may differ.", "known_errors": "An initial-state shift can have the wrong sign beside a defect: in our first 450 or so defects, r²SCAN's hole added 0.4 to 1.0 eV at a hydroxyl, and took 0.3 to 1.0 eV from a metal with trapped electrons, 0.2 ± 0.1 from a hydride's metal and 0.1 ± 0.2 from an O beside a vacancy. Beside a charged defect that was alone, with no free carriers, the shifts would be roughly 0.2 eV higher for each positive charge and lower for each negative one, which can be 100% of them, and that isn't added. The few drawn atoms leave the zero of the shifts with a hole unsure by about 0.04 eV, or 8% of a shift of 0.5 eV. In five defects' cells, a cutoff of 600 eV or four k-points moved r²SCAN's shifts by at most 0.01 eV, or 2% of their mean size. Between gases, such shifts were within about 5% of those of PySCF with all electrons, though each metal had only two or three gases. No larger cell was tried, and no second code has repeated a film.", "lab_check": "Against hydroxyls' measured O 1s shifts in eight crystalline hydroxides and oxyhydroxides, r²SCAN's were 14% (0.16 eV) off on average, mostly too small, which passes our bar of 25%. LAK's and HSE06's were 12% off. In amorphous InGaZnO₄, ZnGa₂O₄ and ZnAl₂O₄, seven separations of O 1s from a metal's line, less the same in that metal's own oxide, were 92% (0.23 eV) off in r²SCAN, which misses that bar, though the sources themselves scatter by 0.1 to 0.3 eV. The shifts of metal–metal bonds in GaSe and InSe had the right sign and were 33% too small, but are too few for a test. No shift at a vacancy or a hydride was checked.", "series": "XPS shifts: added H atoms in amorphous In–Ga oxide (In:Ga = 1:2)", "cell": {"name": "cell 3, site 121", "atoms_with_no_defect": "In24 Ga48 O108", "side_Å": 12.97, "film's_density_g/cm³": 5.82}, "charge": "−1", "hydrogen_is": "H on metal", "atoms_within_4_Å_of_the_defect_or_described_below,_by_their_numbers_in_this_cell,_xyz_in_Å": "H 180: 0.00 0.00 0.00; In 18: -0.83 -1.32 0.93; Ga 44: -0.99 1.23 -1.04; O 141: -0.42 2.41 0.26; O 117: 0.31 0.87 -2.32; O 114: -0.20 0.27 2.59; Ga 33: 1.59 0.04 2.08; O 165: -2.40 0.07 -1.17; O 145: -0.90 -2.36 -0.92; In 21: 2.05 1.32 -1.20; O 97: 2.59 0.64 0.72; O 158: 1.23 -1.75 1.87; O 121: -2.77 -0.67 1.42; O 122: 2.46 -0.60 -1.99; Ga 38: -1.94 -1.47 -2.15; In 16: -0.80 2.27 2.34; Ga 69: 1.00 -0.86 -3.26; Ga 49: 2.65 -2.35 -1.42; O 94: -1.38 -2.82 2.28; O 152: -1.64 2.88 -2.02; Ga 50: -3.90 0.04 0.13; O 82: 1.68 -3.53 -0.25; O 172: -0.91 -1.14 -3.67", "about_this_form": ["This form came from a search for H on metal, which usually isn't the lowest at this charge: in r²SCAN a hydroxyl beside a metal–metal bond is often lower."], "atoms": [{"line": "O 1s of atom 165", "is": "the most changed O within 4 Å", "neighbours_(and_how_many_O_each_metal_has)": "Ga at 1.83 Å (4 O), Ga at 1.89 Å (4 O), Ga at 1.99 Å (5 O)", "from_the_defect_Å": 2.67, "in_the_perfect_film": "Ga at 1.82 Å (4 O), Ga at 1.91 Å (4 O), Ga at 2.02 Å (5 O)", "moved_from_there_Å": 0.31, "initial-state_shift_in_r²SCAN_eV": 0.27, "of_which_the_change_from_the_perfect_film_eV": -0.48, "shift_with_the_hole_eV": {"r²SCAN": 0.44, "LAK": 0.47, "HSE06": 0.45}}, {"line": "In 3d of atom 18", "is": "the nearest metal to an H on metal", "neighbours": "O at 2.09, 2.10, 2.13, 2.30 and 2.38 Å; H at 1.81 Å; nearest metal Ga at 3.00 Å", "from_the_defect_Å": 1.81, "in_the_perfect_film": "O at 2.06, 2.08, 2.09, 2.12 and 2.32 Å; nearest metal Ga at 3.07 Å", "moved_from_there_Å": 0.17, "initial-state_shift_in_r²SCAN_eV": -0.09, "of_which_the_change_from_the_perfect_film_eV": -0.37, "shift_with_the_hole_eV": {"r²SCAN": -0.21, "LAK": -0.23, "HSE06": -0.23}}], "other_atoms_within_4_Å": {"columns": "the atom (and its neighbours), its distance from the defect in Å, its initial-state shift in r²SCAN, and the change in that from the perfect film, in eV", "rows": ["Ga 44 (4 O and 1 H, was 4 O) 1.89 0.07 -0.07", "O 141 (In2Ga) 2.46 0.02 0.07", "O 117 (InGa2) 2.49 -0.24 -0.12", "O 114 (In2Ga2, was In2Ga) 2.61 0.06 -0.20", "Ga 33 (4 O) 2.62 -0.01 0.05", "O 145 (InGa2) 2.69 -0.14 -0.47", "In 21 (5 O, was 6 O) 2.72 0.07 0.14", "O 97 (In2Ga) 2.76 -0.16 0.01", "O 158 (In2Ga2) 2.84 0.19 -0.17", "O 121 (InGa2) 3.18 -0.30 -0.07", "O 122 (InGa2) 3.22 -0.49 0.05", "Ga 38 (4 O) 3.25 -0.07 -0.24", "In 16 (6 O) 3.36 0.20 0.02", "Ga 69 (5 O) 3.52 -0.20 -0.07", "Ga 49 (5 O) 3.82 0.00 -0.03", "O 94 (In2Ga) 3.88 -0.52 -0.10", "O 152 (InGa3) 3.88 0.85 -0.21", "Ga 50 (5 O) 3.90 -0.40 -0.05", "O 82 (InGa3) 3.91 -0.01 -0.07", "O 172 (Ga3) 3.95 0.21 -0.13"]}, "initial-state_shifts_in_r²SCAN_of_the_cell's_108_O": {"mean_change_from_the_perfect_film_of_the_13_within_4_Å_eV": -0.15, "greatest_eV": {"here": 0.85, "at_the_same_sites_in_the_perfect_film": 1.06}, "number_over_+0.8_eV": {"here": 1, "at_the_same_sites_in_the_perfect_film": 1}}, "rough_addition_to_the_shifts_beside_the_defect_if_it_were_alone,_with_no_background_or_free_carriers,_as_a_point_charge_in_the_film's_calculated_static_permittivity_eV": -0.2, "mean_seconds_for_one_hole_on_16_vCPUs,_with_the_last_two_starting_from_r²SCAN's_orbitals": {"the start in PBEsol": 258, "r²SCAN": 402, "LAK": 558, "HSE06": 2790}, "run_times": ["r²SCAN ground state, with core levels and field gradients, in VASP, 2 runs (180 to 181 atoms): 965 to 1,068 s each on 16 vCPUs (AMD EPYC, Intel Xeon).", "single points with a core hole in r²SCAN, then LAK, then HSE06, in VASP, 2 runs (181 atoms): 3,703 to 4,316 s each on 16 vCPUs (AMD EPYC).", "LAK ground state, with core levels and field gradients, in VASP (181 atoms): 1,326 s on 16 vCPUs (Intel Xeon).", "HSE06 ground state, with core levels and field gradients, in VASP (181 atoms): 3,421 s on 16 vCPUs (Intel Xeon)."]}